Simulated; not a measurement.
{"formula": "In2TeSe", "space_group": "P4mm", "property": "relaxed structure and formation energy", "method": {"name": "r²SCAN+rVV10", "program": "dft"}, "notes": ["A learned potential took the relaxation's first steps, and DFT finished it. No distortion of lower symmetry was looked for, except any that an order of spins or orbitals brings, so the crystal may be unstable against one.", "The values with spin–orbit coupling rest on a further run, with no atom moved. All the others leave it out.", "The hull is built from a list of measured and predicted phases of these elements, in the same method. Most of those were relaxed by a learned potential and then loosely by DFT, which in a few left the potential's cell as it was.", "The states at the Fermi level are averaged over about 0.1 eV.", "A label such as In1 counts that element's sites, in the structure's order.", "The formation energy is relative to fcc In, trigonal Te and trigonal Se.", "Our list of phases has no other structure of this formula, so none was compared."], "values": {"formation_energy_eV_per_atom": -0.451, "energy_above_hull_meV_per_atom": 95, "cohesive_energy_eV_per_atom": 3.08, "band_gap_eV": 0.0, "states_at_fermi_level_per_eV_per_atom": 0.38, "unenhanced_sommerfeld_coefficient_mJ_per_K2_per_mol_of_atoms": 0.89, "density_g_per_cm3": 6.58, "volume_Å3_per_atom": 27.52, "magnetic_order": "none", "formation_energy_with_spin_orbit_eV_per_atom": -0.447, "band_gap_with_spin_orbit_eV": 0.0, "states_at_fermi_level_with_spin_orbit_per_eV_per_atom": 0.38, "dimensions_of_bonding": 3, "is_polar": true, "nearest_neighbours_Å": {"In–Se": 2.79, "In–Te": 3.01}, "neighbours": {"In1": "4 Se at 2.99 Å and 2 Te at 3.03 and 3.10 Å [InSe₄Te₂ octahedron]", "In2": "2 Se at 2.79 and 3.35 Å and 4 Te at 3.01 Å", "Te": "6 In (4 at 3.01, 1 at 3.03 and 1 at 3.10 Å)", "Se": "6 In (1 at 2.79, 4 at 2.99 and 1 at 3.35 Å)"}, "lowest_mixture_of_other_formulas": [{"formula": "InSe", "space_group": "R3m", "share_of_atoms": 0.5, "formation_energy_eV_per_atom": -0.654, "structure_is_from": "the Materials Project"}, {"formula": "InTe", "space_group": "R3m", "share_of_atoms": 0.5, "formation_energy_eV_per_atom": -0.439, "structure_is_by_analogy": true}], "energy_above_that_mixture_meV_per_atom": 95}, "structure": {"cell": {"a": 4.235, "c": 6.14}, "sites": [["In", "1a", 0, 0, 0], ["In", "1b", 0.5, 0.5, 0.4589], ["Te", "1a", 0, 0, 0.5057], ["Se", "1b", 0.5, 0.5, 0.0042]], "relaxed_in": "r²SCAN+rVV10", "before_relaxation": {"source": "a calculated one from the Alexandria database", "space_group": "P4mm", "cell": {"a": 4.237, "c": 6.599}, "sites": [["In", "1a", 0, 0, 0], ["In", "1b", 0.5, 0.5, 0.4354], ["Te", "1a", 0, 0, 0.5172], ["Se", "1b", 0.5, 0.5, 0.0169]]}}, "notes_on_the_results": {"notes": ["Through its 2 Te and 4 Se, In1 shares edges with 12 In, and corners with 6 In (In–Se/Te–In 179 to 180°). Through its 4 Te and 2 Se, In2 shares edges with 12 In, and corners with 6 In (In–Te/Se–In 169 to 180°).", "No moments survive from a start with parallel spins."], "on_the_method": {"known_error": "On compounds with a large volume per atom in our tests, it missed measured formation enthalpies by 0.06 eV per atom and volumes by 1.7% on average. Its competing phases and elements may have used any of our builds. Put on one zero, their energies agreed within 0.13 meV per atom in nine of ten, but about one magnetic run in fifty ended in another state."}}, "run_times": {"relaxation_and_ground_state": ["The learned potential PET-MAD, first guess at the structure, which DFT may not use (4 atoms): 11 s on 4 vCPUs (AMD EPYC).", "r²SCAN+rVV10 single point, 3 runs (4 atoms): from 6 s (294 k-points, light settings) to 15 s (96 k-points, spin-polarised) on 4 vCPUs (AMD EPYC), summing to 29 s.", "r²SCAN+rVV10 relaxation (4 atoms, 384 k-points, 6 steps): 19 s on 4 vCPUs (AMD EPYC).", "r²SCAN+rVV10 relaxation (4 atoms, 1,936 k-points, 6 steps): 17 s on 16 vCPUs (AMD EPYC).", "r²SCAN+rVV10 single point with band energies (4 atoms, 392 k-points, bands at 193 k-points): 14 s on 4 vCPUs (AMD EPYC).", "r²SCAN+rVV10 single point with density of states (4 atoms, 1,372 k-points): 21 s on 4 vCPUs (AMD EPYC).", "r²SCAN+rVV10+SOC single point with density of states (4 atoms, 1,372 k-points): 24 s on 16 vCPUs (AMD EPYC).", "Together these used 17 vCPU-minutes."]}}